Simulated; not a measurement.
{"series": "Core levels after adsorption of the compounds MCl3 on bare TiN(100)", "what_changes": "the central atom M", "about": "These values are gathered from the members' own records, and the series may have further members that aren't given here. A pair of members is compared in the methods that have both. The methods disagree on it if two put it in opposite orders, each by more than any stated margin, and it's otherwise too close to tell if one is within that margin. Signs are counted likewise. A percentage is null where the mean size is within the margin. Agreement between methods doesn't show that they're right.", "quantities": [{"quantity": "shift of the named atom's line from the free molecule's, in eV", "methods_and_checks": ["Plane-wave PAW DFT in VASP 6.6.1, as the difference of total energies with and without a core hole, corrected on a surface for the hole's periodic images. Each functional takes the same structure, which r²SCAN+rVV10 in our DFT code relaxed, mostly from a learned potential's proposal. Each element's binding energies are tied to one measured line, so the functionals' agreement on their size shows little, and it's their changes between members that test them. The runs have a frozen core, and on our test molecules r²SCAN's 2p shifts of Al, Si, P and S were on average 6 to 7% larger than all-electron PySCF's, by up to 0.6 eV, and some metals' were off by as large a share or more. A small shift whose initial- and final-state parts nearly cancel can be off by a larger one. A member with unlike atoms of an element gives the sort that its note names. Unless the quantity names an element, that atom can be of another element from one member to the next, as the one that binds comes first. Outside metals each face has its own zero, its vacuum level, so a change of binding energy between faces includes that of their potentials, and spectra wouldn't show it as it stands. Members can differ in their site and coverage, and their own records have the known errors."], "members": [{"member": "BCl3", "note": "1s of B in BCl3, bonded to 3 Cl, and to N of the surface; counted from free BCl3's B bonded to 3 Cl; its sort is unchecked against measurements", "r²SCAN": -4.34, "RPBE": -4.34, "PBEsol": -4.16}, {"member": "AlCl3", "note": "2p3/2 of Al in AlCl3, bonded to 3 Cl, and to N of the surface; counted from free AlCl3's Al bonded to 3 Cl; its sort is unchecked against measurements", "r²SCAN": -4.46, "RPBE": -4.53, "PBEsol": -4.41}, {"member": "InCl3", "note": "3d5/2 of In in InCl3, bonded to 3 Cl; counted from free InCl3's In bonded to 3 Cl; its own record has a doubt; its sort is unchecked against measurements", "r²SCAN": -5.36, "RPBE": -5.34, "PBEsol": -5.22}], "agreement": {"margin": 0.1, "all methods": {"on_each_member's_sign": {"agree": 3, "disagree": 0}, "on_each_pair's_order": {"agree": 3, "disagree": 0}}, "RPBE against r²SCAN": {"on_each_member's_sign": {"agree": 3, "disagree": 0}, "on_each_pair's_order": {"agree": 3, "disagree": 0}, "mean_difference": -0.0167, "mean_absolute_difference_as_percent_of_the_mean_size": 0.6, "mean_absolute_difference_in_changes_between_members_as_percent_of_their_mean_size": 8.8}, "PBEsol against r²SCAN": {"on_each_member's_sign": {"agree": 3, "disagree": 0}, "on_each_pair's_order": {"agree": 3, "disagree": 0}, "mean_difference": 0.123, "mean_absolute_difference_as_percent_of_the_mean_size": 2.6, "mean_absolute_difference_in_changes_between_members_as_percent_of_their_mean_size": 12.7}}}, {"quantity": "Cl 2p3/2 binding energy from the Fermi level, in eV", "methods_and_checks": ["Plane-wave PAW DFT in VASP 6.6.1, as the difference of total energies with and without a core hole, corrected on a surface for the hole's periodic images. Each functional takes the same structure, which r²SCAN+rVV10 in our DFT code relaxed, mostly from a learned potential's proposal. Each element's binding energies are tied to one measured line, so the functionals' agreement on their size shows little, and it's their changes between members that test them. The runs have a frozen core, and on our test molecules r²SCAN's 2p shifts of Al, Si, P and S were on average 6 to 7% larger than all-electron PySCF's, by up to 0.6 eV, and some metals' were off by as large a share or more. A small shift whose initial- and final-state parts nearly cancel can be off by a larger one. A member with unlike atoms of an element gives the sort that its note names. Unless the quantity names an element, that atom can be of another element from one member to the next, as the one that binds comes first. Outside metals each face has its own zero, its vacuum level, so a change of binding energy between faces includes that of their potentials, and spectra wouldn't show it as it stands. Members can differ in their site and coverage, and their own records have the known errors."], "members": [{"member": "BCl3", "note": "2p3/2 of Cl in BCl3, bonded to B, and to Ti of the surface; its sort is unchecked against measurements", "r²SCAN": 200.17, "RPBE": 200.07, "PBEsol": 200.04}, {"member": "AlCl3", "note": "2p3/2 of Cl in AlCl3, bonded to Al, and to Ti of the surface; its sort is unchecked against measurements", "r²SCAN": 200.41, "RPBE": 200.28, "PBEsol": 200.22}, {"member": "GaCl3", "note": "2p3/2 of Cl in GaCl3, bonded to Ti of the surface; its own record has a doubt; its sort is unchecked against measurements", "r²SCAN": 198.17, "RPBE": 198.15, "PBEsol": 198.15}, {"member": "InCl3", "note": "2p3/2 of Cl in InCl3, bonded to In, and to Ti of the surface; its own record has a doubt; its sort is unchecked against measurements", "r²SCAN": 198.49, "RPBE": 198.45, "PBEsol": 198.43}], "agreement": {"margin": 0.1, "all methods": {"on_each_member's_sign": {"agree": 4, "disagree": 0}, "on_each_pair's_order": {"agree": 6, "disagree": 0}}, "RPBE against r²SCAN": {"on_each_member's_sign": {"agree": 4, "disagree": 0}, "on_each_pair's_order": {"agree": 6, "disagree": 0}, "mean_difference": -0.0725, "mean_absolute_difference_as_percent_of_the_mean_size": 0.0, "mean_absolute_difference_in_changes_between_members_as_percent_of_their_mean_size": 4.6}, "PBEsol against r²SCAN": {"on_each_member's_sign": {"agree": 4, "disagree": 0}, "on_each_pair's_order": {"agree": 6, "disagree": 0}, "mean_difference": -0.1, "mean_absolute_difference_as_percent_of_the_mean_size": 0.1, "mean_absolute_difference_in_changes_between_members_as_percent_of_their_mean_size": 6.9}}}, {"quantity": "shift from the substrate's own line, of a surface atom that the species has changed, in eV", "methods_and_checks": ["Plane-wave PAW DFT in VASP 6.6.1, as the difference of total energies with and without a core hole, corrected on a surface for the hole's periodic images. Each functional takes the same structure, which r²SCAN+rVV10 in our DFT code relaxed, mostly from a learned potential's proposal. Each element's binding energies are tied to one measured line, so the functionals' agreement on their size shows little, and it's their changes between members that test them. The runs have a frozen core, and on our test molecules r²SCAN's 2p shifts of Al, Si, P and S were on average 6 to 7% larger than all-electron PySCF's, by up to 0.6 eV, and some metals' were off by as large a share or more. A small shift whose initial- and final-state parts nearly cancel can be off by a larger one. A member with unlike atoms of an element gives the sort that its note names. Unless the quantity names an element, that atom can be of another element from one member to the next, as the one that binds comes first. Outside metals each face has its own zero, its vacuum level, so a change of binding energy between faces includes that of their potentials, and spectra wouldn't show it as it stands. Members can differ in their site and coverage, and their own records have the known errors."], "members": [{"member": "BCl3", "note": "2p3/2 of surface Ti bonded to 5 N, and to Cl of the species; its sort is unchecked against measurements", "r²SCAN": 0.05, "RPBE": 0.03, "PBEsol": 0.03}, {"member": "AlCl3", "note": "2p3/2 of surface Ti bonded to 5 N, and to Cl of the species; its sort is unchecked against measurements", "r²SCAN": 0.06, "RPBE": 0.04, "PBEsol": 0.04}, {"member": "GaCl3", "note": "2p3/2 of surface Ti bonded to 5 N, and to Cl of the species; its own record has a doubt; its sort is unchecked against measurements", "r²SCAN": 0.29, "RPBE": 0.24, "PBEsol": 0.23}, {"member": "InCl3", "note": "2p3/2 of surface Ti bonded to 5 N, and to Cl of the species; its own record has a doubt; its sort is unchecked against measurements", "r²SCAN": 0.4, "RPBE": 0.33, "PBEsol": 0.32}], "agreement": {"margin": 0.1, "all methods": {"on_each_member's_sign": {"agree": 2, "disagree": 0, "too_close_to_tell": 2}, "on_each_pair's_order": {"agree": 4, "disagree": 0, "too_close_to_tell": 2}}, "RPBE against r²SCAN": {"on_each_member's_sign": {"agree": 2, "disagree": 0, "too_close_to_tell": 2}, "on_each_pair's_order": {"agree": 4, "disagree": 0, "too_close_to_tell": 2}, "mean_difference": -0.04, "mean_absolute_difference_as_percent_of_the_mean_size": 20.0, "mean_absolute_difference_in_changes_between_members_as_percent_of_their_mean_size": 14.1}, "PBEsol against r²SCAN": {"on_each_member's_sign": {"agree": 2, "disagree": 0, "too_close_to_tell": 2}, "on_each_pair's_order": {"agree": 4, "disagree": 0, "too_close_to_tell": 2}, "mean_difference": -0.045, "mean_absolute_difference_as_percent_of_the_mean_size": 22.5, "mean_absolute_difference_in_changes_between_members_as_percent_of_their_mean_size": 17.2}}}]}